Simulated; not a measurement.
{"formula": "Li2SnCl6", "space_group": "P-31m", "property": "spin–orbit splittings at the band edges", "method": {"name": "r²SCAN with spin–orbit coupling", "program": "dft", "known_error": "In our tests on 11 semiconductors with no atom heavier than tellurium, r²SCAN's split-off energies were typically 5% under the measured ones (in Carrier and Wei, arXiv:cond-mat/0403409), while its gaps are usually too narrow, and its spin splittings have had only one test against measurement (Sakano et al., arXiv:1205.3005)."}, "notes": ["The bands, and so the gap, were made self-consistent with spin–orbit coupling, with no atom moved.", "The crystal has an inversion, which with time reversal keeps every level twofold, so no band's spins are split.", "The remaining notes are on the crystal's structure and ground state.", "The gap of a halide in r²SCAN+rVV10 is typically 25 to 35% too narrow, by our tests."], "caution": "Some of these results are doubtful; see the notes after them.", "structure": {"cell": {"a": 6.278, "c": 5.898}, "sites": [["Li", "2c", "1/3", "2/3", 0], ["Sn", "1a", 0, 0, 0], ["Cl", "6k", 0.3216, 0, 0.2353]], "relaxed_in": "r²SCAN+rVV10", "starting_structure": "a calculated one, made by putting other elements into a structure from the Materials Project or the Crystallography Open Database and relaxing it with the learned potential PET-OMat"}, "values": {"r²SCAN_gap_without_the_coupling_eV": 3.48, "r²SCAN_gap_with_the_coupling_eV": 3.48, "valence_top_at": "Γ", "conduction_bottom_at": "Γ", "valence_spin_splitting_meV": 0, "valence_spin_splitting_coefficient_α_eV_Å": 0, "conduction_spin_splitting_meV": 0, "conduction_spin_splitting_coefficient_α_eV_Å": 0}, "ground_state": {"method": "r²SCAN+rVV10", "program": "dft", "energy_above_hull_meV_per_atom": 0, "magnetic_order": "none"}, "notes_on_the_results": {"notes": ["Without the coupling, the valence edge at Γ has three levels within 218 meV. With it, the second pair of levels there lies 187 meV lower than the first, and the third 287 meV lower. The closest fit to one threefold level has a split-off energy of 129 meV. That doesn't count as a value, since without the coupling another level lies only 101 meV beyond them, and may be among those pairs.", "Without the coupling, the conduction edge isn't a threefold level that lies clear of the other bands, so it gets no split-off energy."]}, "run_times": {"this_property": ["r²SCAN single point, 2 runs (9 atoms): 4 s (4×4×4 k-mesh) and 5 s (252 k-points) on 4 vCPUs (AMD EPYC).", "r²SCAN single point with band energies, 2 runs (9 atoms, 4×4×4 k-mesh): 4 s (bands at 4 k-points) and 7 s (bands at 62 k-points) on 4 vCPUs (AMD EPYC).", "r²SCAN+SOC single point with band energies (9 atoms, 4×4×4 k-mesh, with a search for the band edges over many further k-points): 10 s on 16 vCPUs (AMD EPYC).", "Together these used 4.0 vCPU-minutes."]}}